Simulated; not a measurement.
{"formula": "C13H11CdNO7", "space_group": "P-1", "property": "spin–orbit splittings at the band edges", "method": {"name": "r²SCAN with spin–orbit coupling", "program": "dft", "known_error": "In our tests on 11 semiconductors with no atom heavier than tellurium, r²SCAN's split-off energies were typically 5% under the measured ones (in Carrier and Wei, arXiv:cond-mat/0403409), while its gaps are usually too narrow, and its spin splittings have had only one test against measurement (Sakano et al., arXiv:1205.3005)."}, "notes": ["The bands, and so the gap, were made self-consistent with spin–orbit coupling, with no atom moved.", "The crystal has an inversion, which with time reversal keeps every level twofold, so no band's spins are split.", "Coordinates of k are in the reciprocal axes of the conventional cell.", "The remaining notes are on the crystal's structure and ground state.", "The gap in r²SCAN+rVV10 is typically 20 to 30% too narrow, by our tests."], "values": {"r²SCAN_gap_without_the_coupling_eV": 3.19, "r²SCAN_gap_with_the_coupling_eV": 3.19, "valence_top_at": "near k = (0.46, 0.42, 0.13)", "conduction_bottom_at": "zone-boundary point k = (0.5, 0.5, 0.5)", "valence_spin_splitting_meV": 0, "valence_spin_splitting_coefficient_α_eV_Å": 0, "conduction_spin_splitting_meV": 0, "conduction_spin_splitting_coefficient_α_eV_Å": 0}, "structure": {"cell": {"a": 7.786, "b": 9.019, "c": 10.158, "alpha": 70.72, "beta": 75.32, "gamma": 66.82}, "sites": [["N", "2i", 0.2232, 0.0467, 0.0218], ["H", "2i", -0.0094, 0.5706, 0.3425], ["H", "2i", 0.0659, 0.6758, 0.0737], ["H", "2i", 0.1123, 0.6711, 0.3453], ["H", "2i", 0.2452, 0.0493, 0.2773], ["H", "2i", 0.2269, 0.2179, 0.8253], ["H", "2i", 0.2303, 0.858, 0.2078], ["H", "2i", 0.2892, 0.4869, 0.9348], ["H", "2i", 0.2997, 0.8215, 0.4814], ["H", "2i", 0.3244, 0.9658, 0.5196], ["H", "2i", 0.4238, 1.0084, 0.6968], ["H", "2i", 0.4227, 0.6307, 0.0943], ["Cd", "2i", 0.3659, 0.356, 0.3932], ["C", "2i", -0.0034, 0.2549, 0.311], ["C", "2i", 0.021, 0.2149, 0.4618], ["C", "2i", 0.0458, 0.6961, 0.9665], ["C", "2i", 0.1012, 0.1702, 0.0948], ["C", "2i", 0.1266, 0.1493, 0.2312], ["C", "2i", 0.158, 0.6145, 0.7468], ["C", "2i", 0.174, 0.5895, 0.8866], ["C", "2i", 0.2751, 0.0867, 0.8793], ["C", "2i", 0.281, 0.8827, 0.0961], ["C", "2i", 0.2993, 0.4969, 0.6629], ["C", "2i", 0.3841, 0.9679, 0.8094], ["C", "2i", 0.3887, 0.7591, 0.0318], ["C", "2i", 0.4484, 0.7948, 0.883], ["O", "2i", 0.1192, 0.7931, 0.4454], ["O", "2i", 0.1156, 0.584, 0.3059], ["O", "2i", 0.1825, 0.1865, 0.4898], ["O", "2i", 0.2313, 0.4342, 0.602], ["O", "2i", 0.3949, 0.8572, 0.4998], ["O", "2i", 0.4494, 0.3223, 0.1749], ["O", "2i", 0.4719, 0.4621, 0.6608]], "relaxed_in": "r²SCAN+rVV10", "starting_structure": "a measured one from the Crystallography Open Database"}, "ground_state": {"method": "r²SCAN+rVV10", "program": "dft", "energy_above_hull_meV_per_atom": 170, "magnetic_order": "none"}, "notes_on_the_results": {"notes": ["Without the coupling, neither edge is a threefold level that lies clear of the other bands, so no split-off energy is given.", "The remaining notes are on the crystal's structure and ground state.", "Its volume ends 5% smaller than in the measured structure from which it began. The calculation leaves out thermal and zero-point expansion."]}, "run_times": {"this_property": ["r²SCAN single point, 2 runs (66 atoms): 11 s (18 k-points) and 26 s (72 k-points) on 16 vCPUs (AMD EPYC).", "r²SCAN single point with band energies, 3 runs (66 atoms, 18 k-points): from 13 s (bands at 15 k-points) to 30 s (bands at 94 k-points) on 16 vCPUs (AMD EPYC), summing to 65 s.", "r²SCAN+SOC single point with band energies (66 atoms, 18 k-points, with a search for the band edges over many further k-points): 51 s on 16 vCPUs (AMD EPYC).", "Together these used 41 vCPU-minutes."]}}